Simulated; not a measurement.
{"formula": "CsHgBr2F", "space_group": "P2_1/m", "property": "relaxed structure and formation energy", "method": {"name": "r²SCAN+rVV10", "program": "dft"}, "notes": ["A learned potential took the relaxation's first steps, and DFT finished it. No distortion of lower symmetry was looked for, except any that an order of spins or orbitals brings, so the crystal may be unstable against one.", "The values with spin–orbit coupling rest on a further run, with no atom moved. All the others leave it out.", "The hull is built from a list of measured and predicted phases of these elements, in the same method. Most of those were relaxed by a learned potential and then loosely by DFT, which in a few left the potential's cell as it was.", "A label such as Br1 counts that element's sites, in the structure's order.", "The formation energy is relative to bcc Cs, solid Hg, solid Br₂ and F₂ molecules.", "Our list of phases has no other structure of this formula, so none was compared.", "The gap of a halide in r²SCAN+rVV10 is typically 25 to 35% too narrow, by our tests."], "caution": "Some of these results are doubtful; see the notes after them.", "values": {"formation_energy_eV_per_atom": -1.535, "energy_above_hull_meV_per_atom": 10, "cohesive_energy_eV_per_atom": 2.61, "band_gap_eV": 2.43, "gap_is_direct": true, "least_direct_gap_eV": 2.43, "density_g_per_cm3": 5.7, "volume_Å3_per_atom": 29.84, "magnetic_order": "none", "formation_energy_with_spin_orbit_eV_per_atom": -1.53, "band_gap_with_spin_orbit_eV": 2.39, "least_direct_gap_with_spin_orbit_eV": 2.39, "dimensions_of_bonding": 3, "is_polar": false, "nearest_neighbours_Å": {"Hg–F": 2.12, "Hg–Br": 2.52, "Cs–F": 2.86}, "neighbours": {"Cs": "3 F (2 at 2.86 and 1 at 3.23 Å, the nearest two 112° apart) and 7 Br at 3.68 to 3.94 Å", "Hg": "1 F at 2.12 Å and 5 Br (1 at 2.52, 2 at 2.84 and 2 at 3.40 Å)", "Br1": "2 Hg at 2.84 Å (114° apart) and 3 Cs (2 at 3.68 and 1 at 3.71 Å)", "Br2": "3 Hg (1 at 2.52 and 2 at 3.40 Å) and 3 Cs (1 at 3.76 and 2 at 3.85 Å)", "F": "1 Hg at 2.12 Å and 3 Cs (2 at 2.86 and 1 at 3.23 Å)"}, "lowest_mixture_of_other_formulas": [{"formula": "Cs2HgBr2F2", "space_group": "I4/mmm", "share_of_atoms": 0.59, "formation_energy_eV_per_atom": -1.973, "structure_is_from": "Alexandria"}, {"formula": "CsHg5Br11", "space_group": "C2/m", "share_of_atoms": 0.358, "formation_energy_eV_per_atom": -0.735, "structure_is_by_analogy": true}, {"formula": "CsHgF3", "space_group": "Pm-3m", "share_of_atoms": 0.053, "formation_energy_eV_per_atom": -2.249, "structure_is_from": "the Materials Project"}], "energy_above_that_mixture_meV_per_atom": 10}, "structure": {"cell": {"a": 7.562, "b": 4.749, "c": 8.557, "beta": 103.81}, "sites": [["Cs", "2e", 0.1113, 0.25, 0.3225], ["Hg", "2e", 0.3911, 0.25, 0.7923], ["Br", "2e", 0.6141, 0.25, 0.3906], ["Br", "2e", 0.7143, 0.25, 0.9612], ["F", "2e", 0.1048, 0.25, 0.6988]], "relaxed_in": "r²SCAN+rVV10", "before_relaxation": {"source": "a calculated one from the Alexandria database", "space_group": "P2_1/m", "cell": {"a": 7.858, "b": 4.661, "c": 9.894, "beta": 106.71}, "sites": [["Cs", "2e", 0.1429, 0.25, 0.307], ["Hg", "2e", 0.3667, 0.25, 0.8029], ["Br", "2e", 0.6522, 0.25, 0.3776], ["Br", "2e", 0.6917, 0.25, 0.946], ["F", "2e", 0.0822, 0.25, 0.754]]}}, "notes_on_the_results": {"notes": ["The crystal's relaxation moved far from the starting structure.", "Through its 5 Br and 1 F, Hg shares edges with 4 Hg. That count leaves out Cs.", "The crystal's strongest bonds, judged by their lengths, formed layers before its relaxation, and now form a three-dimensional network. A bond that joins them, Cs–Br, has shortened from 4.25 to 3.76 Å.", "No moments survive from a start with parallel spins.", "The band gap is direct, at Γ."], "on_the_method": {"known_error": "On compounds with a large volume per atom in our tests, it missed measured formation enthalpies by 0.06 eV per atom and volumes by 1.7% on average. Its competing phases and elements may have used any of our builds. Put on one zero, their energies agreed within 0.13 meV per atom in nine of ten, but about one magnetic run in fifty ended in another state."}}, "run_times": {"relaxation_and_ground_state": ["The learned potential PET-MAD, first guess at the structure, which DFT may not use (10 atoms): 10 s on 4 vCPUs (Intel Xeon).", "r²SCAN+rVV10 single point, 2 runs (10 atoms): 6 s (24 k-points) and 12 s (32 k-points, spin-polarised) on 4 vCPUs.", "r²SCAN+rVV10 single point (10 atoms, 140 k-points): 6 s on 16 vCPUs (AMD EPYC).", "r²SCAN+rVV10 relaxation, 2 runs (10 atoms, 32 k-points): 7 s (2 steps) and 14 s (11 steps) on 16 vCPUs (AMD EPYC).", "r²SCAN+rVV10 single point with band energies (10 atoms, 32 k-points, bands at 92 k-points): 8 s on 16 vCPUs (Intel Xeon).", "r²SCAN+rVV10 single point with band energies (10 atoms, 32 k-points, bands at 21 k-points): 10 s on 4 vCPUs (Intel Xeon).", "r²SCAN+rVV10+SOC single point with band energies (10 atoms, 24 k-points, bands at 12 k-points): 9 s on 16 vCPUs (AMD EPYC).", "Together these used 14 vCPU-minutes."]}}